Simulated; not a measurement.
{"formula": "Ti5FeCo6", "space_group": "Immm", "property": "magnetic moments under pressure", "method": {"name": "r²SCAN, from cells of slightly less and more volume with the shape and atoms relaxed, at 0 K", "program": "dft", "known_error": "In our tests of r²SCAN on three strongly magnetic metals, the net moment's fall with pressure was within 12% of the measured one in two of them, but three times too small in YFe₂, and in 29 crystals whose d ln m/d ln V was 1 or more, another meta-GGA found no magnetic order in half, and typically differed by a factor of two in the rest."}, "notes": ["The remaining notes are on the crystal's structure and ground state.", "r²SCAN puts the magnetic metals Cr, Fe and Co too low in energy beside many of their compounds, so one that has been made can seem unstable, most of all where that element is among its competing phases.", "r²SCAN can give a metal moments that are too large, or that the real one lacks, and can choose the wrong order."], "structure": {"cell": {"a": 4.191, "b": 5.924, "c": 12.58}, "sites": [["Ti", "2a", 0, 0, 0], ["Ti", "4i", 0, 0, 0.336], ["Ti", "4j", 0.5, 0, 0.1674], ["Fe", "2d", 0.5, 0, 0.5], ["Co", "4h", 0, 0.2482, 0.5], ["Co", "8l", 0, 0.2512, 0.1656]], "relaxed_in": "r²SCAN", "starting_structure": "a calculated one from the Alexandria database"}, "values": {"log_moment_slope_with_log_volume": 1.27, "hydrostatic_bulk_modulus_GPa": 167}, "ground_state": {"method": "r²SCAN", "program": "dft", "energy_above_hull_meV_per_atom": 14, "magnetic_order": "ferromagnetic"}, "notes_on_the_results": {"notes": ["With 2% less and more volume (steps of 0.02 in ln V), and the shape and atoms relaxed, in the same magnetic order, the pressure changes by +3.48 and −3.19 GPa, which is a bulk modulus of 167 GPa. Each 1% of volume changes a by 0.33%, b by 0.34% and c by 0.33%.", "The integral of the spin density's size, which is 1.27 μB per atom, changes by −2.53% when squeezed and by +2.53% when stretched, so d ln m/d ln V is 1.27. The net moment changes by −0.047 and +0.044 μB per formula unit."]}, "run_times": {"this_property": ["r²SCAN relaxation in a fixed cell, 6 runs (12 atoms, 560 k-points, spin-polarised): from 36 s (1 step) to 76 s (3 steps) on 16 vCPUs (Intel Xeon), summing to 5.9 min."]}}